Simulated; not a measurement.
{"formula": "BaPtBr4", "space_group": "I-4m2", "property": "effective masses", "method": {"name": "r²SCAN+rVV10 without spin–orbit coupling or phonons, as the bare bands' conductivity masses, averaged over each edge's carriers at 300 K", "program": "The DFT code and BoltzTraP2 26.3.1", "known_error": "We have no test on bands as narrow as its holes', whose masses depend strongly on the functional, and whose real carriers often hop as small polarons, while in our tests the electrons' masses of 12 semiconductors were 8% off HSE06's."}, "notes": ["A carrier's mass is the harmonic mean over directions.", "The distance to the next band is the least at one k-point, among the states within 0.1 eV of the edge.", "Spin–orbit coupling on its heavy atoms can change the masses markedly.", "Coordinates of k are in the reciprocal axes of the conventional cell.", "The remaining notes are on the crystal's structure and ground state.", "In our tests on compounds of Rh, Ir, Pd, Pt or Au with oxygen or a halogen, the gap in r²SCAN+rVV10 was typically 30 to 50% narrower than HSE06's, which may itself be too wide.", "With spin–orbit coupling a gap in r²SCAN+rVV10 is usually too narrow, so it needn't be nearer the real one than the gap without."], "values": {"electron_mass_mₑ": 0.76, "electron_masses_by_direction_mₑ": {"in the ab plane": 0.52, "along c": 12}, "electron_density_of_states_mass_mₑ": 1.9, "effective_density_of_conduction_states_at_300_K_per_cm3": 6.5e+19, "conduction_bottom_at": "zone-boundary point k = (0.5, 0.5, 0.5)", "distance_to_the_next_conduction_band_eV": 3.04, "hole_mass_mₑ": 3.7, "hole_masses_by_direction_mₑ": {"in the ab plane": 8.4, "along c": 1.8}, "hole_density_of_states_mass_mₑ": 8.7, "effective_density_of_valence_states_at_300_K_per_cm3": 6.4e+20, "valence_top_at": "zone-boundary point k = (0.5, 0.5, 0)", "distance_to_the_next_valence_band_eV": 0.0}, "structure": {"cell": {"a": 7.313, "c": 8.057}, "sites": [["Ba", "2a", 0, 0, 0], ["Pt", "2c", 0, 0.5, 0.25], ["Br", "8h", 0.2367, 0.7367, 0.25]], "relaxed_in": "r²SCAN+rVV10", "starting_structure": "a calculated one from the Alexandria database"}, "ground_state": {"method": "r²SCAN+rVV10", "program": "dft", "energy_above_hull_meV_per_atom": 101, "magnetic_order": "none"}, "run_times": {"this_property": ["r²SCAN+rVV10 single point with band energies (6 atoms, 75 k-points, bands at 36 k-points): 17 s on 4 vCPUs (Intel Xeon).", "r²SCAN+rVV10 single point with band energies, 4 runs (6 atoms, 75 k-points): from 12 s (bands at 250 k-points) to 21 s (bands at 169 k-points) on 16 vCPUs (Intel Xeon), summing to 64 s.", "BoltzTraP2, band interpolation and Boltzmann transport (6 atoms, 4 bands, 419 irreducible k-points): 4 s on 4 vCPUs (Intel Xeon).", "Together these used 18 vCPU-minutes."]}}